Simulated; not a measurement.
{"formula": "FeCo6Ni", "space_group": "Amm2", "property": "plasma frequency and Fermi velocity", "method": {"name": "r²SCAN", "program": "The DFT code and BoltzTraP2 26.3.1", "known_error": "In our tests on 28 metals, its plasma frequencies missed the measured ones by 13% in the median and were mostly too high, most of all in the magnets Fe and FeSn, at 1.7 and 2.6 times the measured."}, "notes": ["BoltzTraP2 interpolated the bands from 7800 irreducible k-points. The sums over the Fermi surface are at 300 K, without spin–orbit coupling. The plasma frequency is Drude's, unscreened. All electrons are taken to have one mean free path λ, which isn't calculated. Correlations that make electrons heavier are left out.", "These are the figures of the magnetic order that is given, and can change much with that order.", "The remaining notes are on the crystal's structure and ground state.", "r²SCAN puts the magnetic metals Cr, Fe and Co too low in energy beside many of their compounds, so one that has been made can seem unstable, most of all where that element is among its competing phases.", "r²SCAN can give a metal moments that are too large, or that the real one lacks, and can choose the wrong order."], "structure": {"cell": {"a": 4.067, "b": 4.902, "c": 8.666}, "sites": [["Fe", "2a", 0, 0, 0], ["Co", "2a", 0, 0, 0.5044], ["Co", "2b", 0.5, 0, 0.3461], ["Co", "4d", 0, 0.2471, 0.2533], ["Co", "4e", 0.5, 0.2516, 0.5967], ["Ni", "2b", 0.5, 0, 0.8407]], "relaxed_in": "r²SCAN", "starting_structure": "a calculated one from the Alexandria database"}, "values": {"plasma_frequency_eV": 6.18, "rms_fermi_velocity_1e5_m_per_s": 4.49, "resistivity_times_mean_free_path_1e-16_ohm_m2": 9.01, "lowest_plasma_frequency_eV": 6.14, "highest_plasma_frequency_eV": 6.22, "resistivity_times_mean_free_path_along_best_axis_1e-16_ohm_m2": 8.12, "resistivity_times_mean_free_path_along_worst_axis_1e-16_ohm_m2": 9.75, "spin_polarisation_of_current_percent": 79}, "ground_state": {"method": "r²SCAN", "program": "dft", "energy_above_hull_meV_per_atom": 82, "magnetic_order": "ferromagnetic"}, "notes_on_the_results": {"notes": ["The plasma frequency is 6.22 eV along c, 6.19 along b and 6.14 along a, with a root mean square of 6.18.", "The resistivity times λ is 8.12 × 10⁻¹⁶ Ω m² along a, 9.33 along b and 9.75 along c, with a harmonic mean of 9.01.", "The mean plasma frequency is 5.86 eV for the majority spin and 1.98 eV for the minority spin, which add in squares. In these sums the two spins have 0.13 and 0.66 states per eV and atom, with root-mean-square velocities of 10.5 and 1.57 × 10⁵ m/s. With one relaxation time, the current's spin polarisation is 79%, in favour of the majority spin."]}, "run_times": {"this_property": ["r²SCAN single point with band energies, 33 runs (8 atoms, 960 k-points, spin-polarised): from 27 s (bands at 381 k-points) to 59 s (bands at 433 k-points) on 16 vCPUs (AMD EPYC), summing to 24 min.", "BoltzTraP2, band interpolation and Boltzmann transport, 4 runs (8 atoms): from 33 s (19 bands, 381 irreducible k-points) to 80 s (19 bands, 2,708 irreducible k-points) on 4 vCPUs (AMD EPYC), summing to 3.1 min.", "BoltzTraP2, band interpolation and Boltzmann transport (8 atoms, 19 bands, 7,800 irreducible k-points): 4.2 min on 32 vCPUs (AMD EPYC).", "Together these used 8.8 vCPU-hours."]}}